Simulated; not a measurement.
{"formula": "SrV4O10", "space_group": "Cm", "property": "electronic permittivity and Born charges", "method": {"name": "HSE06 perturbation theory, with the ions held, on the structure from r²SCAN+U (U = 1 eV on V), in its magnetic order", "program": "dft", "known_error": "In our tests of HSE06 on 15 magnetic insulators, beside four in which it gave no value or didn't finish, the electronic permittivity was typically 6% from the measured one, and no crystal's mean error was much over 10%, except in two compounds of Eu, whose values were 20 and 51% too high."}, "notes": ["The indices and the reflectance, at normal incidence, hold well below the gap and above the vibrations, and the polarisability is by Clausius and Mossotti's relation. A single permittivity is a mean over directions, and the single index and the reflectance follow from the mean electronic permittivity. The principal indices are listed lowest first, and the birefringence is their spread.", "Tensors have x along a and y in the plane of a and b, and a Born tensor is that of the atom at its site's listed position, with a row for each direction of the field. An element's sites are numbered in the structure's order.", "The structure's stability wasn't tested in HSE06.", "The remaining notes are on the crystal's structure and ground state.", "r²SCAN+U can choose the wrong magnetic order, or give one to a crystal that really has none.", "A U can give moments to a compound with one d electron that really has none, as it does the metal SrVO₃, and VO₂, whose ions really pair."], "caution": "Some of these results are doubtful; see the notes after them.", "structure": {"cell": {"a": 11.649, "b": 3.704, "c": 8.92, "beta": 91.67}, "sites": [["Sr", "2a", 0, 0, 0], ["V", "2a", 0.1714, 0, 0.3622], ["V", "2a", 0.3431, 0, 0.6866], ["V", "2a", 0.469, 0, 0.3654], ["V", "2a", 0.6398, 0, 0.6846], ["O", "2a", 0.0046, 0, 0.393], ["O", "2a", 0.1725, 0, 0.6438], ["O", "2a", 0.174, 0, 0.182], ["O", "2a", 0.3207, 0, 0.4213], ["O", "2a", 0.3701, 0, 0.8678], ["O", "2a", 0.46, 0, 0.1795], ["O", "2a", 0.4824, 0, 0.6198], ["O", "2a", 0.6148, 0, 0.8653], ["O", "2a", 0.6404, 0, 0.4143], ["O", "2a", 0.8072, 0, 0.6662]], "relaxed_in": "r²SCAN+U (U = 1 eV on V)", "starting_structure": "a calculated one from the Materials Project"}, "values": {"electronic_permittivity": 6.68, "refractive_index": 2.59, "principal_refractive_indices": [1.923, 2.169, 3.413], "birefringence": 1.49, "reflectance_below_the_gap": 0.196, "electronic_polarisability_Å3_per_formula_unit": 30.1, "electronic_permittivity_tensor": [[11.7, 0, 0.02], [0, 4.7, 0], [0.02, 0, 3.7]], "born_charges_e": [{"site": "Sr", "mean": 3.16, "tensor": [[3.02, 0, -0.19], [0, 2.62, 0], [0.25, 0, 3.85]]}, {"site": "V1", "mean": 3.14, "tensor": [[1.28, 0, -0.74], [0, 4.91, 0], [0.24, 0, 3.22]]}, {"site": "V2", "mean": 4.91, "tensor": [[4.49, 0, 0.89], [0, 6.48, 0], [-0.15, 0, 3.76]]}, {"site": "V3", "mean": 2.25, "tensor": [[-2.36, 0, 0.88], [0, 5.05, 0], [-0.08, 0, 4.07]]}, {"site": "V4", "mean": 3.87, "tensor": [[3.83, 0, -1.33], [0, 4.29, 0], [-0.36, 0, 3.49]]}, {"site": "O1", "mean": -3.4, "tensor": [[-5.1, 0, -0.68], [0, -4.36, 0], [-0.08, 0, -0.76]]}, {"site": "O2", "mean": -2.45, "tensor": [[-2.26, 0, 0.37], [0, -3.96, 0], [-0.02, 0, -1.14]]}, {"site": "O3", "mean": -1.45, "tensor": [[-1.06, 0, -3.47], [0, -0.66, 0], [-0.27, 0, -2.63]]}, {"site": "O4", "mean": 3.13, "tensor": [[11.46, 0, -1.29], [0, -0.7, 0], [0.11, 0, -1.37]]}, {"site": "O5", "mean": -1.58, "tensor": [[-0.71, 0, -0.33], [0, -1.19, 0], [-0.66, 0, -2.85]]}, {"site": "O6", "mean": -2.04, "tensor": [[-1.14, 0, 3.96], [0, -1.41, 0], [0.07, 0, -3.56]]}, {"site": "O7", "mean": -1.58, "tensor": [[-2.52, 0, 0.51], [0, -0.77, 0], [0.3, 0, -1.47]]}, {"site": "O8", "mean": -1.75, "tensor": [[-1.26, 0, 0.3], [0, -1.18, 0], [0.71, 0, -2.8]]}, {"site": "O9", "mean": -3.42, "tensor": [[-5.04, 0, 1.38], [0, -4.03, 0], [-0.24, 0, -1.2]]}, {"site": "O10", "mean": -2.78, "tensor": [[-2.63, 0, -0.26], [0, -5.09, 0], [0.18, 0, -0.61]]}]}, "ground_state": {"method": "r²SCAN+U", "program": "dft", "energy_above_hull_meV_per_atom": 19, "magnetic_order": "ferromagnetic", "kind_of_order_is_decided_in_this_method": false}, "notes_on_the_results": {"notes": ["For one entry of the Born tensor of the site O4, r²SCAN+U gives 5.52 e and HSE06 gives 11.46 e. So large a difference is rare in our runs, and either calculation's Born charges may be far off, as may any figure that rests on them.", "Where the gap without exact exchange is narrow or closed, as it is here, HSE06's electronic permittivity can be far off.", "In HSE06, a Born charge on O is over +5 e in one direction, as in very few of our runs. So the electrons may be near an instability, and these values far off.", "The remaining notes are on the crystal's structure and ground state.", "The crystal lies 19 meV per atom above another structure of this formula, one from the Materials Project in space group P-1.", "The magnetic order is undecided, since the lowest states are too close to rank with confidence."]}, "run_times": {"this_property": ["HSE06 single point (15 atoms, 40 k-points, spin-polarised): 8.0 min on 16 vCPUs (Intel Xeon).", "HSE06 DFPT permittivity and Born charges with their ground state (15 atoms, 40 k-points, spin-polarised): 36 min on 32 vCPUs (Intel Xeon).", "Together these used 21 vCPU-hours."]}}